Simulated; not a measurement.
{"molecule": "SiMe3(hfac)", "what": "The cross section and rate for the ionisation of (hexafluoroacetylacetonato)trimethylsilane by electrons, with its polarisability, in the gas", "formula": "C8H10F6O2Si", "ligands": {"Me": "methyl", "hfac": "hexafluoroacetylacetonato"}, "about": "Each species is calculated as one molecule in vacuum, in its lowest form found. Molecules are chosen to fill series, and some have never been made.", "series": ["The ions of Si(hfac)X3, in the gas", "The ions of SiMe3X, in the gas"], "method": {"structure": "The lowest form found of the neutral, a singlet, from starts that the learned potential OrbMol-v2 proposed. It was relaxed in ωB97X-D3(BJ), in PySCF.", "cross_section": "The binary-encounter-Bethe (BEB) model of Kim and Rudd (Phys. Rev. A 50, 3954), a formula with no fitted constant, on the binding and kinetic energies of Hartree–Fock orbitals from PySCF 2.15.1. Those are in def2-TZVP. The level with the largest share (94%) of the orbital that ωB97X-D3(BJ)'s ion lacks is moved to ωB97M-V's vertical ionisation energy, as is any that lies above that, and the others keep Hartree–Fock's energies, which are often too deep. The rates depend strongly on those levels, so they're rougher than the peak. It's the total over all the ions that a collision gives, but leaves out excitation followed by autoionisation. Orbitals of like energies are listed together. Atoms beyond Ne have that basis uncontracted, and SBKJC core potentials, after Huo and Kim (Chem. Phys. Lett. 319, 576). Ionisation from those cores is left out.", "on_G₀W₀'s_levels": "The same sum, on ωB97X-D3(BJ)'s orbitals in that basis, with their binding energies from PySCF's G₀W₀ (density-fitted, by analytic continuation), and with no level moved. Each estimates a band of the photoelectron spectrum, without spin–orbit coupling, though beyond about 20 eV a real band often breaks up into satellites. Levels that DFT puts deeper than 40 eV only keep DFT's energies, and are marked so. A level's make-up is Löwdin's, in the free atoms' orbitals.", "dipole_and_polarisability": "ωB97M-V without its VV10 term, in PySCF, with all electrons in x2c-TZVPPall and diffuse functions. The polarisability is the electronic part alone, from the dipole in small static fields."}, "checks_against_measurements": ["On 13 measured peak cross sections of main-group molecules (etchants, CO2 and halides of Si, Ga, Ge and Sn), BEB on Hartree–Fock's levels is off by a mean of 1.54 Å² (20.6%), and it misses the limits that were set beforehand (20% in values, 50% in their differences, and 85% of those with the right sign). Its mean signed error is -9.8%, and its largest is 3.71 Å². Its differences between related molecules are 38% off, and 10 of the 11 that are clearly not zero have the right sign. On those 13, BEB on G₀W₀'s levels is off by 22.7%, and misses the limits too. On 7 more (alcohols, oxides of nitrogen and C2H2), which are too few to judge, the two are off by 12.5% and 20.6%, or 16.1% and 19.5% with a rough value for SiMe4.", "The rates, and the cross sections away from the peak, aren't checked.", "On 240 measured photoelectron bands up to 20 eV, of 50 small closed-shell molecules with no metal (matched in order), G₀W₀ is off by a mean of 0.24 eV (1.6%) and at most 1.0 eV, which passes the limit of 3% that was set beforehand. On 58 measured first bands of closed shells, many with heavy atoms, G₀W₀ is off by a mean of 0.15 eV (1.3%) and at most 0.5 eV, which passes the limit of 3% that was set beforehand. Radicals' aren't checked.", "On 16 measured polarisabilities (of hydrides, halides, three metallocenes and OsO4), ωB97M-V is off by a mean of 0.31 Å³ (3.6%), which passes the limit of 6% that was set beforehand, as do its trends. It had no case like this one, so this counts as unchecked."], "vertical_ionisation_energy_eV": {"ωB97M-V": 10.11, "PBE0-D3(BJ)": 9.79, "r²SCAN-D4": 9.38, "B2GP-PLYP-D3(BJ)": 10.26}, "Hartree–Fock_orbitals_[binding_eV,kinetic_eV,electrons]": [[11.0, 40.1, 2, "moved to the ionisation energy"], [11.9, 34.7, 2], [12.3, 29.6, 2], [12.8, 65.0, 2], [14.4, 47.8, 2], [14.8, 27.8, 4], [15.1, 31.7, 4], [15.4, 35.7, 2], [15.5, 30.5, 2], [16.0, 35.1, 2], [16.4, 28.3, 2], [16.8, 54.7, 2], [17.3, 70.1, 2], [17.8, 56.8, 2], [18.3, 91.6, 6], [18.6, 73.6, 2], [18.6, 86.1, 6], [19.4, 59.8, 2], [19.8, 82.7, 8], [21.2, 62.3, 2], [22.1, 57.9, 2], [22.9, 74.2, 8], [23.9, 60.3, 2], [25.0, 66.6, 2], [25.5, 33.3, 4], [26.7, 30.8, 2], [27.2, 68.9, 2], [28.5, 62.7, 2], [30.5, 49.5, 2], [39.1, 71.0, 4], [45.0, 105.1, 8], [47.5, 91.2, 4], [306.9, 435.9, 12], [313.8, 436.5, 4], [560.5, 794.4, 4], [717.2, 1013.4, 12]], "BEB_cross_section_Å²": {"12 eV": 0.22, "15 eV": 1.19, "20 eV": 4.91, "30 eV": 12.9, "50 eV": 21.5, "70 eV": 24.6, "100 eV": 25.5, "200 eV": 22.1, "500 eV": 13.9, "1000 eV": 8.72}, "its_peak": {"eV": 96, "Å²": 25.5}, "BEB_rate_coefficient_for_Maxwellian_electrons_m³_per_s": {"kT = 2 eV": {"value": 2.1e-16, "with_the_methods'_highest_and_lowest_ionisation_energies": [2e-16, 2.7e-16]}, "kT = 3 eV": {"value": 2.2e-15, "with_the_methods'_highest_and_lowest_ionisation_energies": [2.1e-15, 2.5e-15]}, "kT = 5 eV": {"value": 1.9e-14, "with_the_methods'_highest_and_lowest_ionisation_energies": [1.8e-14, 2e-14]}, "kT = 10 eV": {"value": 1.3e-13, "with_the_methods'_highest_and_lowest_ionisation_energies": [1.3e-13, 1.3e-13]}}, "on_G₀W₀'s_levels": {"G₀W₀_levels_[binding_eV,kinetic_eV,electrons,make-up]": [[10.4, 46.6, 2, "58% C 2p, 34% O 2p"], [10.8, 62.8, 2, "56% O 2p, 30% C 2p"], [11.1, 43.2, 2, "52% C 2p, 26% O 2p"], [11.5, 30.6, 2, "70% C 2p"], [12.7, 54.2, 2, "45% O 2p, 27% C 2p"], [14.0, 29.8, 4, "56% C 2p, 36% H 1s"], [14.2, 32.7, 4, "55% C 2p, 29% H 1s"], [14.3, 42.3, 2, "45% C 2p, 25% O 2p"], [14.6, 30.0, 2, "56% C 2p, 30% H 1s"], [14.9, 50.6, 2, "36% C 2p, 26% F 2p"], [15.1, 68.4, 4, "48% F 2p, 25% C 2p"], [15.4, 57.5, 2, "43% F 2p, 30% C 2p"], [15.5, 93.4, 4, "94% F 2p"], [15.8, 63.6, 2, "54% F 2p, 24% C 2p"], [16.1, 82.8, 6, "81% F 2p"], [16.4, 68.4, 4, "53% F 2p, 20% O 2p"], [17.1, 75.4, 4, "72% F 2p"], [17.2, 83.3, 4, "95% F 2p"], [17.3, 50.2, 2, "33% C 2p, 28% O 2p"], [18.5, 60.0, 2, "43% C 2p, 33% F 2p"], [19.8, 61.4, 2, "35% F 2p, 26% O 2p"], [20.5, 73.4, 8, "66% F 2p"], [21.2, 60.3, 2, "41% F 2p, 37% C 2p"], [22.2, 69.9, 2, "45% F 2p, 21% C 2p"], [22.5, 34.1, 4, "51% C 2s, 36% H 1s"], [23.6, 43.5, 2, "38% C 2s, 20% H 1s"], [23.8, 59.5, 2, "30% C 2s, 27% F 2p"], [24.8, 62.2, 2, "30% C 2p, 27% C 2s"], [26.1, 50.4, 2, "48% C 2s, 28% C 2p"], [33.0, 71.5, 4, "56% O 2s"], [38.4, 105.4, 8, "82% F 2s"], [41.2, 89.4, 4, "68% F 2s, 21% C 2s"], [280.8, 435.4, 12, "99% C 1s", "DFT's"], [286.9, 435.9, 4, "100% C 1s", "DFT's"], [523.9, 793.7, 4, "100% O 1s", "DFT's"], [675.2, 1012.8, 12, "100% F 1s", "DFT's"]], "BEB_cross_section_Å²": {"12 eV": 0.359, "15 eV": 1.82, "20 eV": 6.96, "30 eV": 16.5, "50 eV": 25.9, "70 eV": 29.1, "100 eV": 29.8, "200 eV": 25.5, "500 eV": 15.9, "1000 eV": 9.93}, "its_peak": {"eV": 92, "Å²": 29.8}, "BEB_rate_coefficient_for_Maxwellian_electrons_m³_per_s": {"kT = 2 eV": 3e-16, "kT = 3 eV": 3.1e-15, "kT = 5 eV": 2.5e-14, "kT = 10 eV": 1.6e-13}, "agreement": "Its first level, at 10.38 eV, is 3% above ωB97M-V's vertical ionisation energy. Its peak is 17% above that on Hartree–Fock's levels, and its rate at kT = 3 eV is 41% above theirs."}, "in_ωB97M-V": {"dipole_moment_D": 2.26, "mean_polarisability_Å³": 20.0}, "atoms_in_ωB97X-D3(BJ)_Å": "Si 0.000 0.000 0.000; C -1.738 -0.607 0.256; H -1.768 -1.703 0.358; H -2.345 -0.342 -0.625; H -2.209 -0.155 1.140; C 0.182 1.842 0.035; H -0.348 2.289 -0.822; H 1.244 2.125 -0.043; H -0.226 2.264 0.963; C 0.718 -0.708 -1.563; H 0.185 -0.312 -2.442; H 0.640 -1.805 -1.581; H 1.782 -0.439 -1.663; F -0.261 -0.358 6.059; C -1.225 -0.147 5.143; F -2.122 -1.149 5.255; F -1.837 0.999 5.427; C -0.615 -0.136 3.711; O -0.720 0.863 3.038; C 0.048 -1.388 3.326; C 0.755 -1.527 2.183; C 1.454 -2.851 1.860; F 0.963 -3.349 0.706; F 2.772 -2.666 1.695; F 1.280 -3.778 2.812; O 0.975 -0.614 1.260; H -0.001 -2.232 4.014", "run_times": ["ωB97X-D3(BJ) relaxations of a neutral species, with its vibrations, and its single points in four functionals and with spin–orbit coupling, and its ions at that structure, its Hartree–Fock orbitals and its dipole in small fields, in PySCF (27 atoms): 3,926 s on 16 vCPUs (AMD EPYC).", "ωB97X-D3(BJ) single points of a neutral and its cation, with the neutral's Hartree–Fock orbitals and G0W0 levels, in PySCF (27 atoms): 1,188 s on 32 vCPUs (AMD EPYC)."]}